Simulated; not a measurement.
{"formula": "GdDySe2I2", "space_group": "Pmm2", "property": "refractive index and optical absorption", "method": {"name": "r²SCAN+rVV10 by independent particles, moved to HSE06's gap, without excitons, local fields, phonons or spin–orbit coupling", "program": "our DFT code", "known_error": "We have no test on magnets or with 4f electrons held in the core, and in our tests on 54 other crystals with direct gaps over 1.2 eV, it missed the refractive index measured below the gap by 3% on average."}, "notes": ["The onsets share the error of HSE06's gap. In our tests on six semiconductors with 4f electrons in the core, HSE06's gap was narrower than the measured one, mostly an edge of absorption, by 0.35 eV on average and by up to 0.6.", "The remaining notes are on the crystal's structure and ground state.", "Dy is calculated as trivalent, with its 4f electrons held in the core, so their moment and levels are left out. Its PAW file is pslibrary's, regenerated with an added f projector that was set by agreement with VASP.", "The gap in r²SCAN+rVV10 is usually too narrow, but the 4f levels that are left out, above all Pr's and Tb's, can really lie inside a wide gap, and make the real one narrower still.", "With spin–orbit coupling a gap in r²SCAN+rVV10 is usually too narrow, so it needn't be nearer the real one than the gap without.", "The ground state's values with spin–orbit coupling are our DFT code's without it, plus the changes that VASP finds in r²SCAN, since our DFT code can't add it with our PAW files that hold 4f electrons in the core.", "r²SCAN+rVV10 can choose the wrong magnetic order, or give one to a crystal that really has none."], "caution": "Some of these results are doubtful; see the notes after them.", "values": {"refractive_index_at_long_wavelengths": 2.29, "electronic_permittivity": 5.23, "refractive_index_at_589_nm": 2.43, "refractive_index_at_589_nm_by_polarisation": {"along a": 2.47, "along b": 2.49, "along c": 2.34}, "birefringence_at_long_wavelengths": 0.102, "birefringence_at_589_nm": 0.15, "abbe_number": 11, "onset_of_direct_absorption_at_1_per_μm_eV": 3.27, "onset_above_band_gap_eV": 0.22, "onset_of_direct_absorption_at_10_per_μm_eV": 3.52, "direct_absorption_at_589_nm_per_μm": 0, "efficiency_of_an_ideal_solar_cell_0.5_μm_thick_by_direct_absorption_percent": 2.4}, "structure": {"cell": {"a": 4.244, "b": 5.646, "c": 8.862}, "sites": [["Gd", "1a", 0, 0, 0], ["Dy", "1d", 0.5, 0.5, 0.2557], ["Se", "1b", 0, 0.5, 0.0403], ["Se", "1c", 0.5, 0, 0.2205], ["I", "1b", 0, 0.5, 0.4991], ["I", "1c", 0.5, 0, 0.7522]], "relaxed_in": "r²SCAN+rVV10", "starting_structure": "a calculated one from the Open Quantum Materials Database"}, "ground_state": {"method": "r²SCAN+rVV10", "program": "our DFT code", "energy_above_hull_meV_per_atom": 4, "magnetic_order_without_the_4f_moments_of_Dy": "antiferromagnetic"}, "notes_on_the_results": {"notes": ["Every transition is moved up by 0.52 eV, which makes the least direct gap 3.05 eV, as in HSE06. That is also its band gap.", "The transition across r²SCAN+rVV10's least direct gap is weak: its Kane energy 2|p|²/m is 0.02 eV, as a mean over polarisations (0.00 along a, 0.06 along b and 0.00 along c). That is summed over the 2 transitions within about 0.03 eV of the lowest. The first transition at that point whose mean Kane energy is 1 eV or more lies 0.58 eV higher.", "Some polarisation reaches 1 per μm at 3.25 eV, and at 3.34 eV all of them do, a spread of 0.08 eV. By axis, it is first reached at 3.27 eV along a, 3.25 eV along b and 3.34 eV along c.", "Up to 10 eV, the mean ε₂, smoothed by 0.1 eV, has peaks of 7.7 at 4.2 eV, 5.8 at 6.1 eV and 7.0 at 7.5 eV.", "Sunlight (AM1.5G) offers 1.6 mA/cm² above the band gap of 3.05 eV, of which a film 500 nm thick on a mirror, with no reflection at its front, absorbs 1.0. With only the radiative loss of a perfect absorber with that gap, a film's efficiency would be 2.4%.", "In a magnet one shift for all transitions is crude, and those within an ion's own shell, which colour many such crystals, are missing. Local fields would lower the index and the absorption most for light polarised perpendicular to its layers. In our tests on four layered semiconductors, that index less the one within the layers was 0.2 to 0.6 too high, so a large birefringence may be half the real one, and a small one many times too small or of the wrong sign. If p, d or f levels of I form a band edge, spin–orbit coupling mixes them, which can brighten a weak or forbidden transition, though not one that parity forbids, and can shrink the spread between polarisations. The 4f electrons of Dy are held in the core, so every transition from or to them is missing, and the real crystal can absorb light below these onsets. r²SCAN+rVV10 misplaces the f levels of Gd, so the transitions from or to them are unreliable.", "Spin–orbit coupling, which is left out, narrows the band gap by an estimated 0.33 eV, and may move the onsets by as much. The Abbe number would be lower, with the edge so near to blue light. A solar cell's efficiency could be far from this one.", "The remaining notes are on the crystal's structure and ground state.", "The ground state's band edges weren't searched for again with spin–orbit coupling, so its gap with that may be too wide."]}, "run_times": {"this_property": ["Our DFT code, HSE06 single point with band energies (12 atoms, 3×3×3 k-mesh, bands at 6 k-points, spin-polarised): 12 min on 16 vCPUs (Intel Xeon).", "Our DFT code, r²SCAN+rVV10 single point with independent-particle optics (12 atoms, 135 k-points, 202 bands, k·p interpolation between the k-points, spin-polarised): 5.1 min on 16 vCPUs (Intel Xeon).", "Our DFT code, r²SCAN+rVV10 single point with independent-particle optics (12 atoms, 135 k-points, 1 k-point for the optics, 64 empty bands, spin-polarised): 2.7 min on 16 vCPUs (Intel Xeon).", "Together these used 5.3 vCPU-hours."]}}